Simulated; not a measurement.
{"formula": "La3Co2Si4", "space_group": "C2/m", "property": "magnetic moments under pressure", "method": {"name": "r²SCAN, from cells of slightly less and more volume with the shape and atoms relaxed, at 0 K", "program": "dft", "known_error": "In our tests of r²SCAN on three strongly magnetic metals, the net moment's fall with pressure was within 12% of the measured one in two of them, but three times too small in YFe₂, and in 29 crystals whose d ln m/d ln V was 1 or more, another meta-GGA found no magnetic order in half, and typically differed by a factor of two in the rest."}, "notes": ["The remaining notes are on the crystal's structure and ground state.", "r²SCAN puts the magnetic metals Cr, Fe and Co too low in energy beside many of their compounds, so one that has been made can seem unstable, most of all where that element is among its competing phases."], "caution": "The crystal's structure or ground state is in some doubt; see the notes after the results.", "structure": {"cell": {"a": 11.572, "b": 4.073, "c": 8.097, "beta": 108.01}, "sites": [["La", "2a", 0, 0, 0], ["La", "4i", 0.3963, 0, 0.3191], ["Co", "4i", 0.2963, 0, 0.6376], ["Si", "4i", 0.1282, 0, 0.3961], ["Si", "4i", 0.2775, 0, 0.9206]], "relaxed_in": "r²SCAN", "starting_structure": "a calculated one from the Alexandria database"}, "values": {"log_moment_slope_with_log_volume": 7.98, "hydrostatic_bulk_modulus_GPa": 81.8}, "ground_state": {"method": "r²SCAN", "program": "dft", "energy_above_hull_meV_per_atom": 67, "magnetic_order": "antiferromagnetic"}, "notes_on_the_results": {"notes": ["With 2% less and more volume (steps of 0.02 in ln V), and the shape and atoms relaxed, in the same magnetic order, the pressure changes by +1.71 and −1.57 GPa, which is a bulk modulus of 81.8 GPa. Each 1% of volume changes a by 0.32%, b by 0.32% and c by 0.41%, and the angles too.", "The integral of the spin density's size, which is 0.23 μB per atom, changes by −17.28% when squeezed and by +14.66% when stretched, so d ln m/d ln V is 7.98.", "The remaining notes are on the crystal's structure and ground state.", "DFT often gives a metal weak moments that the real one lacks, so this one's may not be real."]}, "run_times": {"this_property": ["r²SCAN relaxation in a fixed cell, 9 runs (18 atoms, 280 k-points, spin-polarised): from 2.2 min (3 steps) to 5.3 min (4 steps) on 16 vCPUs (Intel Xeon), summing to 33 min."]}}